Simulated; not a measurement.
{"formula": "MgZnSe2", "space_group": "P3m1", "property": "band gap", "method": {"name": "HSE06, without phonons or spin–orbit coupling, but for the values that name the coupling", "program": "dft", "known_error": "In our tests on 150 semiconductors to which it gave 1 to 4 eV, HSE06 missed the measured gap by 0.3 eV on average, and was up to about 1 eV too narrow in ionic ones."}, "notes": ["The change that spin–orbit coupling makes to the gap is from HSE06 made self-consistent with it.", "In our tests on 16 gaps under 4 eV, HSE06 with the coupling was 0.2 eV narrower than measured on average, and it can be 1 eV narrower in an ionic crystal."], "caution": "The crystal's structure or ground state is in some doubt; see the notes after the results.", "structure": {"cell": {"a": 3.982, "c": 6.545}, "sites": [["Mg", "1a", 0, 0, 0], ["Zn", "1b", "1/3", "2/3", 0.4677], ["Se", "1b", "1/3", "2/3", 0.8312], ["Se", "1c", "2/3", "1/3", 0.311]], "relaxed_in": "r²SCAN", "starting_structure": "a calculated one from the Alexandria database"}, "values": {"band_gap_eV": 2.33, "gap_type": "direct", "valence_top_at": "Γ", "conduction_bottom_at": "Γ", "least_direct_gap_eV": 2.33, "band_gap_with_spin_orbit_eV": 2.19, "least_direct_gap_with_spin_orbit_eV": 2.19}, "ground_state": {"method": "r²SCAN", "program": "dft", "energy_above_hull_meV_per_atom": 95, "band_gap_eV": 1.95, "magnetic_order": "none"}, "notes_on_the_results": {"notes": ["The remaining notes are on the crystal's structure and ground state.", "Another structure of this formula, one from Alexandria in space group Pna2_1, lies 82 meV per atom below the crystal."]}, "run_times": {"this_property": ["HSE06 single point with band energies (4 atoms, 144 k-points, bands at 1 k-point): 15 s on 16 vCPUs (AMD EPYC).", "r²SCAN+SOC single point with band energies (4 atoms, 75 k-points, with a search for the band edges over many further k-points): 13 s on 4 vCPUs (AMD EPYC).", "HSE06+SOC single point (4 atoms, 144 k-points): 47 s on 16 vCPUs (AMD EPYC).", "Together these used 17 vCPU-minutes."]}}